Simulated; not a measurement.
{"formula": "Hf2TiPd4As4", "space_group": "Pm", "property": "surface energy and work function", "of": {"face": "(1 0 -1)", "terminations": ["As, with Pd at 0.46 Å beneath it as cut", "Pd, with Pd at 0.74 Å, As at 1.01 Å, Pd at 1.42 Å and Ti at 1.75 Å beneath it as cut"]}, "method": {"name": "r²SCAN on a slab", "program": "dft", "known_error": "In our r²SCAN tests, work functions were 0.2 eV too low on average and up to 0.7 (37 faces of 16 crystals), and five elements' mean surface energies within 21% of measurement; compounds' are untested."}, "notes": ["The surface stress is rough: in our test on one face of a metal, it went from 0.8 to 1.9 N/m with the mesh and the thickness.", "The slab's two sides differ, so its energy and stress are their means, and any pair of numbers is in the order of the terminations.", "The slab is bare and stoichiometric. A learned potential (PET-OMat) chose its cut and starting positions, from which r²SCAN relaxed it, with its middle held. A reconstruction may have been missed, and no other thickness was tried.", "The values leave out spin–orbit coupling."], "caution": "The crystal's structure or ground state is in some doubt; see the notes after the results.", "values": {"mean_surface_energy_J_per_m2": 1.21, "work_function_eV": [4.82, 4.25], "mean_tensile_surface_stress_averaged_over_directions_N_per_m": 0.7, "outer_atoms_move_out_from_slab_middle_A": [{"As": -0.03}, {"Pd": -0.29}]}, "structure": {"cell": {"a": 6.489, "b": 3.863, "c": 7.662, "beta": 90.76}, "sites": [["Hf", "1a", 0, 0, 0], ["Hf", "1b", 0.0871, 0.5, 0.3809], ["Ti", "1a", 0.5042, 0, 0.8724], ["Pd", "1a", 0.3988, 0, 0.259], ["Pd", "1a", 0.9094, 0, 0.6286], ["Pd", "1b", 0.1795, 0.5, 0.7508], ["Pd", "1b", 0.6928, 0.5, 0.1263], ["As", "1a", 0.3289, 0, 0.5752], ["As", "1a", 0.7995, 0, 0.3163], ["As", "1b", 0.2941, 0.5, 0.0612], ["As", "1b", 0.7616, 0.5, 0.8043]], "relaxed_in": "r²SCAN", "starting_structure": "a calculated one from the Open Quantum Materials Database", "slab": {"atoms": 33, "thickness_A": 15.0, "surface_cell": {"a": 3.86, "b": 9.97, "gamma": 90.0}}}, "ground_state": {"method": "r²SCAN", "program": "dft", "energy_above_hull_meV_per_atom": 5, "magnetic_order": "none"}, "notes_on_the_results": {"notes": ["The cut breaks 15.6 Pd–As (2.48 to 2.75 Å), 7.8 Hf–Pd (2.90 to 2.96 Å), 5.2 Pd–Pd (2.91 Å), 5.2 Ti–As (2.78 Å), 5.2 Ti–Pd (3.05 to 3.25 Å) and 2.6 Hf–Ti (3.43 Å) bonds per nm², for the two new faces together.", "Another cut of this face gives 1.17 J/m², as the mean of its two sides.", "The remaining notes are on the crystal's structure and ground state.", "The ground state's bands, in r²SCAN, touch or overlap only slightly, and that functional can close a real gap."]}, "run_times": {"this_property": ["The learned potential PET-OMat, first guess at the structure, which DFT may not use (11 atoms): 10 s on 4 vCPUs (AMD EPYC).", "The learned potential PET-OMat, screening and relaxations of candidate slabs, 3 runs (at most 112 atoms): from 60 s (1 face) to 4.2 min (15 faces) on 16 vCPUs (Intel Xeon), summing to 6.5 min.", "r²SCAN relaxation in a fixed cell, 6 runs (cell with vacuum): from 59 s (33 atoms, 40 k-points, 6 steps) to 10 min (66 atoms, 20 k-points, 7 steps) on 16 vCPUs, summing to 20 min.", "r²SCAN single point, 12 runs: from 24 s (11 atoms, 1,134 k-points) to 6.0 min (66 atoms, 42 k-points, cell with vacuum) on 16 vCPUs, summing to 25 min.", "Together these used 14 vCPU-hours.", "These runs were for 6 cuts of its faces together."]}}